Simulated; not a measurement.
{"series": "Loss of Cl from MCl2(OiPr) as a radical, in the gas", "what_changes": "the central atom, M", "about": "These values are gathered from the members' own records, and the series may have further members that aren't given here. A pair of members is compared in the methods that have both. The methods disagree on it if two put it in opposite orders, each by more than any stated margin, and it's otherwise too close to tell if one is within that margin. Signs are counted likewise. A percentage is null where the mean size is within the margin. Agreement between methods doesn't show that they're right.", "quantities": [{"quantity": "the reaction's enthalpy at 298 K, in kJ/mol", "methods_and_checks": ["Single points, in Gaussian bases, on PBE0-D3(BJ) structures, with shared vibrational and spin–orbit terms. CCSD(T) is in a triple-zeta basis, with MP2's correction to quadruple zeta. A member may never have been made. The check that follows covers only the members that are marked as within it. On 36 measured main-group bond enthalpies (nearly all to H, halogens or alkyls, and none of them to Ga or In), ωB97M-V is off by a mean of 10 kJ/mol (3.1%), and passes the marks that were set beforehand."], "members": [{"member": "BCl2(OiPr)", "ωB97M-V": 510.6, "PBE0-D3(BJ)": 494.2, "r²SCAN-D4": 488.5, "ωB97M(2)": 503.5, "CCSD(T)": 495.9}, {"member": "AlCl2(OiPr)", "ωB97M-V": 498.4, "PBE0-D3(BJ)": 476.2, "r²SCAN-D4": 481.1, "ωB97M(2)": 486.1, "CCSD(T)": 486.5}, {"member": "GaCl2(OiPr)", "ωB97M-V": 409.5, "PBE0-D3(BJ)": 402.6, "r²SCAN-D4": 402.3, "ωB97M(2)": 413.0, "CCSD(T)": 412.9}], "agreement": {"margin": 4.0, "all methods": {"on_each_member's_sign": {"agree": 3, "disagree": 0}, "on_each_pair's_order": {"agree": 3, "disagree": 0}}, "PBE0-D3(BJ) against ωB97M-V": {"on_each_member's_sign": {"agree": 3, "disagree": 0}, "on_each_pair's_order": {"agree": 3, "disagree": 0}, "mean_difference": -15.2, "mean_absolute_difference_as_percent_of_the_mean_size": 3.2, "mean_absolute_difference_in_changes_between_members_as_percent_of_their_mean_size": 15.1}, "r²SCAN-D4 against ωB97M-V": {"on_each_member's_sign": {"agree": 3, "disagree": 0}, "on_each_pair's_order": {"agree": 3, "disagree": 0}, "mean_difference": -15.5, "mean_absolute_difference_as_percent_of_the_mean_size": 3.3, "mean_absolute_difference_in_changes_between_members_as_percent_of_their_mean_size": 14.7}, "ωB97M(2) against ωB97M-V": {"on_each_member's_sign": {"agree": 3, "disagree": 0}, "on_each_pair's_order": {"agree": 3, "disagree": 0}, "mean_difference": -5.3, "mean_absolute_difference_as_percent_of_the_mean_size": 1.6, "mean_absolute_difference_in_changes_between_members_as_percent_of_their_mean_size": 15.6}, "CCSD(T) against ωB97M-V": {"on_each_member's_sign": {"agree": 3, "disagree": 0}, "on_each_pair's_order": {"agree": 3, "disagree": 0}, "mean_difference": -7.73, "mean_absolute_difference_as_percent_of_the_mean_size": 2.1, "mean_absolute_difference_in_changes_between_members_as_percent_of_their_mean_size": 17.9}}}, {"quantity": "the length of the bond that breaks, in Å", "methods_and_checks": ["Relaxed in PBE0-D3(BJ), in the DFT code. On 33 measured gas-phase bond lengths, PBE0-D3(BJ) is off by a mean of 0.009 Å (0.5%), and passes the marks that were set beforehand."], "members": [{"member": "BCl2(OiPr)", "PBE0-D3(BJ)": 1.765}, {"member": "AlCl2(OiPr)", "PBE0-D3(BJ)": 2.083}, {"member": "GaCl2(OiPr)", "PBE0-D3(BJ)": 2.118}]}]}